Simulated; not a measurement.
{"formula": "Ag2HgGeTe2Se2", "space_group": "C2", "property": "relaxed structure and formation energy", "method": {"name": "r²SCAN+rVV10", "program": "dft", "known_error": "On compounds with a large volume per atom in our tests, it missed measured formation enthalpies by 0.06 eV per atom and volumes by 1.7% on average. Its competing phases and elements may have used one too. Put on one zero, their energies agreed within 0.13 meV per atom in nine of ten, but about one magnetic run in fifty ended in another state."}, "notes": ["A learned potential took the relaxation's first steps, and DFT finished it. No distortion of lower symmetry was looked for, except any that an order of spins or orbitals brings, so the crystal may be unstable against one.", "The values with spin–orbit coupling rest on a further run, with no atom moved. All the others leave it out.", "The hull is built from a list of measured and predicted phases of these elements, in the same method. Most of those were relaxed by a learned potential and then loosely by DFT, which in a few left the potential's cell as it was.", "In our tests the cohesive energies of 22 transition metals missed by 0.4 eV per atom on average, and a compound carries its elements' errors in proportion.", "Our list of phases has no other structure of this formula, so none was compared.", "Its two gaps alone don't show whether spin–orbit coupling has inverted the bands.", "r²SCAN+rVV10 puts Cu's and Ag's filled d levels too high, so such a compound's gap is typically 0.6 to 1.1 eV too narrow, and can close."], "caution": "Some of these results are doubtful; see the notes after them.", "structure": {"cell": {"a": 13.499, "b": 6.108, "c": 6.079, "beta": 115.28}, "sites": [["Ag", "4c", 0.2451, 0, 0.2891], ["Hg", "2a", 0, 0.4065, 0], ["Ge", "2b", 0, 0.9214, 0.5], ["Te", "4c", 0.1357, 0.1824, 0.8364], ["Se", "4c", 0.1112, 0.7208, 0.3556]], "relaxed_in": "r²SCAN+rVV10", "before_relaxation": {"source": "a calculated one from the Open Quantum Materials Database", "space_group": "C2", "cell": {"a": 13.828, "b": 6.257, "c": 6.247, "beta": 115.9}, "sites": [["Ag", "4c", 0.2494, 0, 0.2747], ["Hg", "2a", 0, 0.4987, 0], ["Ge", "2b", 0, 0.9744, 0.5], ["Te", "4c", 0.1289, 0.2221, 0.8562], ["Se", "4c", 0.1185, 0.7622, 0.3876]]}}, "values": {"formation_energy_eV_per_atom": -0.151, "energy_above_hull_meV_per_atom": 32, "cohesive_energy_eV_per_atom": 2.85, "band_gap_eV": 0.23, "gap_is_direct": true, "least_direct_gap_eV": 0.23, "density_g_per_cm3": 6.61, "volume_Å3_per_atom": 28.33, "magnetic_order": "none", "formation_energy_with_spin_orbit_eV_per_atom": -0.151, "band_gap_with_spin_orbit_eV": 0.13, "least_direct_gap_with_spin_orbit_eV": 0.13, "dimensions_of_bonding": 3, "is_polar": true, "nearest_neighbours_Å": {"Ge–Se": 2.38, "Ag–Se": 2.58, "Ge–Te": 2.62, "Hg–Te": 2.79}, "neighbours": {"Ag": "2 Se at 2.58 and 2.64 Å and 2 Te at 2.74 and 2.83 Å [AgSe₂Te₂, with angles of 96 to 122°]", "Hg": "2 Te at 2.79 Å and 2 Se at 2.80 Å [HgTe₂Se₂ tetrahedron, angles 93 to 121°]", "Ge": "2 Se at 2.38 Å (118° apart) and 2 Te at 2.62 Å [GeSe₂Te₂ tetrahedron, angles 105 to 118°]", "Te": "1 Ge at 2.62 Å, 2 Ag at 2.74 and 2.83 Å and 1 Hg at 2.79 Å", "Se": "1 Ge at 2.38 Å, 2 Ag at 2.58 and 2.64 Å and 1 Hg at 2.80 Å"}, "shortest_distances_of_other_pairs_Å": {"Ag–Hg": 3.9, "Ag–Ag": 3.95}, "lowest_mixture_of_other_formulas": [{"formula": "Ag2Te", "space_group": "P2_1/c", "share_of_atoms": 0.375, "formation_energy_eV_per_atom": -0.081, "structure_is_from": "the Materials Project"}, {"formula": "GeSe2", "space_group": "I-42d", "share_of_atoms": 0.375, "formation_energy_eV_per_atom": -0.301, "structure_is_from": "the Materials Project"}, {"formula": "HgTe", "space_group": "F-43m", "share_of_atoms": 0.25, "formation_energy_eV_per_atom": -0.161, "structure_is_from": "the Materials Project"}], "energy_above_that_mixture_meV_per_atom": 32}, "notes_on_the_results": {"notes": ["With a gap as narrow as this crystal's, r²SCAN+rVV10 can put the wrong valley lowest, as it does in Ge.", "The crystal's relaxation moved far from the starting structure.", "Through its 2 Te and 2 Se, Ag shares corners with 4 Ag (Ag–Se/Te–Ag 98 to 115°), 4 Hg and 4 Ge. Through its 2 Te and 2 Se, Hg shares corners with 8 Ag and 4 Ge. Through its 2 Te and 2 Se, Ge shares corners with 8 Ag and 4 Hg.", "The formation energy is relative to fcc Ag, solid Hg, diamond Ge, trigonal Te and trigonal Se.", "No moments survive from a start with parallel spins.", "The band gap is direct, at Γ."]}, "run_times": {"relaxation_and_ground_state": ["The learned potential PET-MAD, first guess at the structure, which DFT may not use (8 atoms): 9 s on 4 vCPUs (Intel Xeon).", "r²SCAN+rVV10 single point, 5 runs (8 atoms): from 5 s (48 k-points, light settings) to 36 s (200 k-points) on 4 vCPUs, summing to 99 s.", "r²SCAN+rVV10 single point (8 atoms, 48 k-points, spin-polarised, light settings): 3 s on one H100 GPU.", "r²SCAN+rVV10 relaxation (8 atoms, 180 k-points, 7 steps): 6 s on one H100 GPU.", "r²SCAN+rVV10 single point with band energies (8 atoms, 96 k-points, bands at 185 k-points): 88 s on 4 vCPUs (Intel Xeon Platinum 8488C).", "r²SCAN+rVV10 single point with band energies (8 atoms, 96 k-points, bands at 5 k-points): 3 s on one H100 GPU.", "r²SCAN+rVV10+SOC single point with band energies (8 atoms, 48 k-points, bands at 11 k-points): 3 s on one H100 GPU.", "r²SCAN+rVV10+SOC single point with band energies (8 atoms, 48 k-points, with a search for the band edges over many further k-points): 31 s on 16 vCPUs (AMD EPYC).", "Together these used 21 vCPU-minutes and 15 s of an H100."]}}